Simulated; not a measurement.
{"formula": "Sr4Cu2O7", "space_group": "P2_1/c", "property": "refractive index and optical absorption", "method": {"name": "r²SCAN by independent particles, moved to HSE06's gap, without excitons, local fields, phonons or spin–orbit coupling", "program": "dft"}, "notes": ["The onsets share the error of HSE06's gap. In our one test on a compound with trivalent Cu, Ag or Au, the mixed-valent AgO, HSE06's gap was a few tenths of an eV narrower than the measured one, though it often overstates other metals' gaps between d levels.", "The remaining notes are on the crystal's structure and ground state.", "In our tests on oxides and fluorides of Cu or Ag that is beyond divalent, the gap in r²SCAN was typically 45 to 65% narrower than HSE06's, which may itself be too wide."], "caution": "Some of these results are doubtful; see the notes after them.", "values": {"refractive_index_at_long_wavelengths": 2.47, "electronic_permittivity": 6.08, "refractive_index_at_589_nm": 3.19, "refractive_index_at_589_nm_by_polarisation": {"perpendicular to the bc plane": 2.68, "along c": 3.37, "along b": 3.47}, "birefringence_at_long_wavelengths": 0.203, "birefringence_at_589_nm": 0.788, "abbe_number": null, "onset_of_direct_absorption_at_1_per_μm_eV": 2.32, "onset_above_band_gap_eV": 0.14, "onset_of_direct_absorption_at_10_per_μm_eV": 2.37, "direct_absorption_at_589_nm_per_μm": 0, "efficiency_of_an_ideal_solar_cell_0.5_μm_thick_by_direct_absorption_percent": 15.0}, "structure": {"cell": {"a": 6.711, "b": 5.449, "c": 10.74, "beta": 113.7}, "sites": [["Sr", "4e", 0.2876, 0.2247, 0.2051], ["Sr", "4e", 0.2876, 0.7339, 0.4397], ["Cu", "4e", 0.0006, 0.2437, 0.3831], ["O", "2a", 0, 0, 0], ["O", "4e", 0.0007, 0.5066, 0.7749], ["O", "4e", 0.3081, 0.7277, 0.1892], ["O", "4e", 0.3092, 0.2361, 0.4646]], "relaxed_in": "r²SCAN", "starting_structure": "a calculated one from the Materials Project"}, "ground_state": {"method": "r²SCAN", "program": "dft", "energy_above_hull_meV_per_atom": 0, "magnetic_order": "none"}, "notes_on_the_results": {"notes": ["The shift to HSE06's gap, of 1.10 eV, is probably set by d or f levels. It would then be false for the other transitions, and this spectrum far from the real one.", "Every transition is moved up by 1.10 eV, which makes the least direct gap 2.32 eV, as in HSE06. The band gap in HSE06 is 2.17 eV, and without phonons nothing is absorbed between the two.", "The transition across r²SCAN's least direct gap, at Γ, is weak: its Kane energy 2|p|²/m is 0.70 eV, as a mean over polarisations. That is summed over the 2 transitions within about 0.03 eV of the lowest. The first transition at that point whose mean Kane energy is 1 eV or more lies 2.74 eV higher. But absorption is strong just above that gap, so the transition across the least direct gap doesn't describe the edge.", "Up to 9 eV, the mean ε₂, smoothed, has 5 peaks, of which the lowest in energy and the most prominent are 17 at 2.6 eV, 4.0 at 3.6 eV, 3.7 at 5.1 eV and 2.9 at 7.9 eV.", "The mean index rises by 1.5797 from 656 to 486 nm, for an Abbe number of 1.4, which doesn't count, since the crystal absorbs at or near those wavelengths.", "Sunlight (AM1.5G) offers 11.1 mA/cm² above the band gap of 2.17 eV, of which a film 500 nm thick on a mirror, with no reflection at its front, absorbs 8.7 by direct transitions. With only the radiative loss of a perfect absorber with that gap, a film's efficiency would be 15.0%.", "If this gap lies between the filled and the empty d levels of Cu, HSE06 may overstate it, since in pyrite it sets such levels over 1 eV farther apart than GW does (Zhang and Jiang, 2021, Front. Chem. 9, 747972). The onsets would then be too high, and the index too low.", "In hindsight, the test on AgO probably shows no error of HSE06's."], "on_the_method": {"known_error": "In our test on pyrite, in which so large a shift was set by d levels, this method put the edge of absorption over 1 eV too high."}}, "run_times": {"this_property": ["HSE06 single point with band energies (26 atoms, 50 k-points, bands at 5 k-points): 77 s on 16 vCPUs (AMD EPYC).", "r²SCAN single point with independent-particle optics, 2 runs (26 atoms, 60 k-points): 16 s (1 k-point for the optics, 74 empty bands) and 7.2 min (118 empty bands) on 16 vCPUs (AMD EPYC).", "Together these used 2.3 vCPU-hours."]}}